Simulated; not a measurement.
{"formula": "Na3Ca2PaO6", "space_group": "C2/m", "property": "spin–orbit splittings at the band edges", "method": {"name": "r²SCAN with spin–orbit coupling", "program": "dft", "known_error": "In our tests on 11 semiconductors with no atom heavier than tellurium, r²SCAN's split-off energies were typically 5% under the measured ones (in Carrier and Wei, arXiv:cond-mat/0403409), while its gaps are usually too narrow, and its spin splittings have had only one test against measurement (Sakano et al., arXiv:1205.3005)."}, "notes": ["The bands, and so the gap, were made self-consistent with spin–orbit coupling, with no atom moved.", "The crystal has an inversion, which with time reversal keeps every level twofold, so no band's spins are split.", "Coordinates of k are in the reciprocal axes of the conventional cell.", "The remaining notes are on the crystal's structure and ground state.", "Few compounds of Pa have been made, so a missing competing phase is likelier than usual.", "Where empty 5f levels set the gap, that in r²SCAN can be far narrower than a hybrid functional's, and we haven't tested it against measurement.", "With spin–orbit coupling a gap in r²SCAN is usually too narrow, so it needn't be nearer the real one than the gap without."], "values": {"r²SCAN_gap_without_the_coupling_eV": 3.89, "r²SCAN_gap_with_the_coupling_eV": 3.64, "valence_top_at": "zone-boundary point k = (0, 1, 0.5)", "conduction_bottom_at": "zone-boundary point k = (0, 1, 0.5)", "valence_spin_splitting_meV": 0, "valence_spin_splitting_coefficient_α_eV_Å": 0, "conduction_spin_splitting_meV": 0, "conduction_spin_splitting_coefficient_α_eV_Å": 0}, "structure": {"cell": {"a": 5.944, "b": 10.291, "c": 5.83, "beta": 109.97}, "sites": [["Na", "2a", 0, 0, 0], ["Na", "4g", 0, 0.3283, 0], ["Ca", "4h", 0, 0.1665, 0.5], ["Pa", "2d", 0, 0.5, 0.5], ["O", "4i", 0.2609, 0, 0.7131], ["O", "8j", 0.2284, 0.344, 0.7179]], "relaxed_in": "r²SCAN", "starting_structure": "a calculated one from the Alexandria database"}, "ground_state": {"method": "r²SCAN", "program": "dft", "energy_above_hull_meV_per_atom": 0, "magnetic_order": "none"}, "notes_on_the_results": {"notes": ["Without the coupling, neither edge is a threefold level that lies clear of the other bands, so no split-off energy is given."]}, "run_times": {"this_property": ["r²SCAN+SOC single point with band energies (12 atoms, 4×4×4 k-mesh, with a search for the band edges over many further k-points): 7 s on 16 vCPUs (AMD EPYC)."]}}